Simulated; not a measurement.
{"formula": "Zr12Co5Bi", "space_group": "Immm", "property": "magnetic ground state among collinear orders", "method": {"name": "r²SCAN", "program": "dft", "known_error": "On metals of V to Ni other than oxides and halides in our tests, it told rightly whether a magnet has a net moment or is an antiferromagnet in 82 of 96, made strong magnets' net moments 14% too large on average, and gave moments to 13 of 22 that have no magnetic order. Its competing phases and elements may have used any of our builds. Put on one zero, their energies agreed within 0.13 meV per atom in nine of ten, but about one magnetic run in fifty ended in another state."}, "notes": ["The moments are spins alone, and a site's is that within a sphere whose radius is about 0.4 of its atom's shortest bond.", "A label such as Zr1 counts that element's sites, in the structure's order.", "The values with spin–orbit coupling rest on a further run, with no atom moved and the spins started along c. All the others leave it out.", "The polarisation is averaged over about 0.1 eV.", "Moments that are too large can reverse the polarisation's sign, as they do in iron.", "r²SCAN puts the magnetic metals Cr, Fe and Co too low in energy beside many of their compounds, so one that has been made can seem unstable, most of all where that element is among its competing phases.", "In our tests r²SCAN made most magnetic metals' net moments too large, a few by over half. A weak moment can be several times too large, and even a large one may not be real."], "caution": "Some of these results are doubtful; see the notes after them.", "structure": {"cell": {"a": 8.346, "b": 8.684, "c": 9.897}, "sites": [["Zr", "8l", 0, 0.1906, 0.2194], ["Zr", "8m", 0.3146, 0, 0.3217], ["Zr", "8n", 0.2925, 0.181, 0], ["Co", "2a", 0, 0, 0], ["Co", "4g", 0, 0.3411, 0], ["Co", "4j", 0.5, 0, 0.1254], ["Bi", "2c", 0.5, 0.5, 0]], "relaxed_in": "r²SCAN", "starting_structure": "a calculated one from the Alexandria database"}, "values": {"magnetic_order": "ferrimagnetic", "kind_of_order_is_decided_in_this_method": true, "net_moment_μB_per_formula_unit": 3.97, "magnetisation_T": 0.13, "site_moments_μB": {"Zr1": 0.06, "Zr2": 0.11, "Zr3": 0.05, "Co1": 1.52, "Co2": 0.83, "Co3": -0.53, "Bi": -0.04}, "spin_polarisation_at_fermi_level_percent": 32, "with_spin_orbit": {"sizes_of_spin_moments_μB": {"Co": {"from": 0.52, "to": 1.51}}, "net_spin_moment_μB_per_formula_unit": 3.92}, "without_it_on_the_same_k_points": {"sizes_of_spin_moments_μB": {"Co": {"from": 0.52, "to": 1.52}}, "net_spin_moment_μB_per_formula_unit": 3.92}, "list_of_orders": [{"order": "the ground state's order (spins opposed in none of the Co2–Co2 pairs at 2.76 Å, none of the Co1–Co2 pairs at 2.96 Å, all of the Co2–Co3 pairs at 3.96 Å, all of the Co1–Co3 pairs at 4.35 Å and all of the Co2–Co3 pairs at 5.27 Å)", "energy_meV_per_magnetic_atom": 0}, {"order": "spins opposed in none of the Co2–Co2 pairs at 2.76 Å, all of the Co1–Co2 pairs at 2.96 Å, all of the Co2–Co3 pairs at 3.96 Å, all of the Co1–Co3 pairs at 4.35 Å and none of the Co2–Co3 pairs at 5.27 Å (0.3 to 1.5 μB on Co)", "energy_meV_per_magnetic_atom": 20}, {"order": "spins opposed in all of the Co2–Co2 pairs at 2.76 Å and none of the Co1–Co2 pairs at 2.96 Å (0.5 to 1.5 μB on only 3/5 of the Co)", "energy_meV_per_magnetic_atom": 21}]}, "ground_state": {"method": "r²SCAN", "program": "dft", "energy_above_hull_meV_per_atom": 74}, "notes_on_the_results": {"notes": ["By their coarse meshes of k-points, the list's energies can be several meV off.", "Spins are parallel out to 2.96 Å, and opposed in all of the Co2–Co3 pairs at 3.96 Å and in all of the Co1–Co3 pairs at 4.35 Å.", "This is the lowest state found from 24 collinear starts. The list's distances and energies, per Co, are from rougher runs with fewer k-points, on the structure relaxed from parallel spins. With the two compared states relaxed and with the full k-points, the best other state whose large spins aren't parallel (spins opposed in all of the Co1–Co3 pairs at 4.35 Å) lies 15.0 meV per Co higher. The list leaves out further states, from +21 up."]}}